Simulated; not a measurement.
{"formula": "ZnP4", "space_group": "P4_12_12", "property": "point defect", "of": {"defect": "S on P's site", "site": ["P", "8b", 0.0122, 0.8988, 0.1251]}, "method": {"name": "r²SCAN supercell at one k-point, searched from several starting structures in PBEsol, corrected for its size, and set against HSE06's band edges", "program": "VASP 6.6.1, with our DFT code for the band edges and the permittivity, and pydefect 0.10.1 for the correction"}, "notes": ["Charges from +1 to −1 were calculated, in a supercell of 80 atoms whose images lie 10.0 Å apart. There, at one mean-value k-point, away from Γ, VASP relaxed twelve defect structures with PBEsol, and then, with r²SCAN, the best at each charge that the defect held. A relaxation stops, often at its first step in the second functional, once it is predicted to gain under 4 meV more in the first or 8 meV in the second, and that gain is counted. One that runs out of steps may have up to 50 meV left. The size correction (after Kumagai and Oba) uses a static permittivity of 18 to 76 by axis. Of two sites it is on the one that is lowest at a charge of +1, by 0.69 eV in PBEsol. Its other charges were started only there, and on another site its levels may differ.", "Only the nearest neighbours are listed, so longer bonds may be left out.", "The remaining notes are on the crystal's structure and ground state.", "The gap in r²SCAN is typically 20 to 30% too narrow, by our tests."], "caution": "Some of these results are doubtful; see the notes after them.", "values": {"host_band_gap_eV": 1.55, "stable_charges": [1, -1], "transition_levels": [{"charges": "+1/-1", "above_valence_band_eV": 1.09, "below_conduction_band_eV": 0.46}], "formation_energy_with_fermi_level_at_valence_band_top_eV": {"+1": 0.28, "0": 1.48, "-1": 2.46}, "formation_energy_with_fermi_level_in_mid_gap_eV": 1.06, "growth_for_these_energies": {"favours_the_defect": "most", "chemical_potentials_from_elements_at_0_K_eV": {"S": -0.97, "P": 0.0}, "in_equilibrium_with": ["the phases into which the crystal would decompose, in its place", "elemental P", "solid ZnP₂ from the Materials Project", "solid ZnS from the Materials Project"]}, "capture_of_a_carrier": {"charge_before": -1, "captures": "hole", "zero_phonon_line_eV": 0.98, "relaxation_energy_eV": 0.36, "mean_phonon_energy_meV": 24, "huang_rhys_factor": 14.9, "classical_barrier_to_nonradiative_capture_eV": 0.26, "emission_peak_if_radiative_eV": 0.62, "emission_width_at_300_K_eV": 0.33}}, "structure": {"cell": {"a": 5.021, "c": 14.531}, "sites": [["Zn", "4a", 0.1969, 0.1969, 0], ["P", "8b", 0.0122, 0.8988, 0.1251], ["P", "8b", 0.0748, 0.6813, 0.799]], "relaxed_in": "r²SCAN", "starting_structure": "a calculated one from the Materials Project"}, "ground_state": {"method": "r²SCAN", "program": "our DFT code", "energy_above_hull_meV_per_atom": 49, "magnetic_order": "none"}, "notes_on_the_results": {"notes": ["Aligned by the mean electrostatic potential, HSE06's valence-band top lies 0.26 eV below r²SCAN's, and its conduction-band bottom 0.14 eV above r²SCAN's, whose gap is 1.15 eV with the supercell's settings. Unless it is said below, a deep level stays put while those edges move, so its depth changes by that edge's shift.", "The level (+1/−1) takes more than one electron at once (negative U), and there the charge 0 lies 0.11 eV higher.", "At a charge of +1, it has 2 P at 2.15 Å, where P had 2 P at 2.19 Å and 2 Zn at 2.54 Å (of which 2 Zn are now 2.85 Å away). At a charge of −1, it has 1 P at 2.05 Å and 2 Zn at 2.58 Å, where P had 2 P at 2.19 Å and 2 Zn at 2.54 Å (of which 1 P is now 3.11 Å away), and one P atom has moved 0.8 Å away from the defect's site.", "These energies put the crystal 49 meV per atom above its competing phases of other formulas, so it is taken as level with them, which narrows the chemical potentials' range or fixes them.", "At a charge of −1 the defect can capture a hole from the valence-band top, which frees 0.98 eV. The atoms then move, by 2.9 amu^½ Å in mass-weighted distance, and give 0.36 eV to phonons, so the emission peaks at 0.62 eV. Of that relaxation, 0.09 eV is the correction for the cell's size, mostly for the ions' polarisation beyond it. The motion and its forces are only those within the cell. By the forces that set off that motion, the phonons' mean energy is 24 meV, and so the Huang–Rhys factor is 15. That makes the band 0.22 eV wide at half its height in the cold, and 0.33 eV at 300 K. The two states' parabolas cross 0.26 eV up, which is the classical barrier to capture without light. Any error in HSE06's gap passes into these energies. This capture is at the level (0/−1), 0.98 eV above the valence-band top and 0.57 eV below the conduction-band bottom. That isn't among the levels above, since the state at a charge of 0 misses being stable by 0.11 eV where it comes nearest. In that state, with one unpaired electron and 69% of the atoms' spin on one P and one S, it has 1 P at 2.08 Å and 2 Zn at 2.60 to 2.67 Å, where P had 2 P at 2.19 Å and 2 Zn at 2.54 Å (of which 1 P is now 2.68 Å away). Stiff modes rule the phonons' mean energy, so the Huang–Rhys factor is a lower bound. In our tests in GaN, this method's emission peaks were 0.15 to 0.9 eV too low."], "on_the_method": {"known_error": "Twenty donors' levels were 0.15 eV from measured ones on average, but the seven deeper than 0.1 eV were 0.4 off and the worst 1.4; formation energies were 0.5 eV off for Schottky and Frenkel pairs, nearly all in halides, and a like calculation of neutral oxygen vacancies was 0.8 eV off."}}, "run_times": {"this_property": ["Our DFT code, r²SCAN single point (20 atoms, 32 k-points): 12 s on 4 vCPUs (AMD EPYC).", "Our DFT code, HSE06 single point with band energies (20 atoms, 50 k-points, bands at 4 k-points): 4.1 min on 16 vCPUs (AMD EPYC).", "Our DFT code, r²SCAN single point with band energies (20 atoms, 50 k-points, bands at 4 k-points): 13 s on 4 vCPUs (AMD EPYC).", "Our DFT code, r²SCAN DFPT Γ-point phonons, permittivity and Born charges with their ground state (20 atoms, 72 k-points, further k-points of its own for the field's response): 92 s on 16 vCPUs (AMD EPYC).", "Our DFT code, r²SCAN DFPT Γ-point phonons with their ground state (20 atoms, 256 k-points): 2.6 min on 16 vCPUs (AMD EPYC).", "pydefect, finite-size charge corrections, 12 runs: 2 to 4 s each on 4 vCPUs, summing to 34 s.", "Its runs, timed or not, include those on the perfect crystal, and any on an element, but not those behind its hull of competing phases."]}}